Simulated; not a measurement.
{"formula": "Cu2AgGa2", "space_group": "Cmmm", "property": "relaxed structure and formation energy", "method": {"name": "r²SCAN", "program": "dft", "known_error": "On alloys and other crystals with few anions or none in our tests, it missed measured formation enthalpies by 0.05 eV per atom and volumes by 1.5% on average. Its competing phases and elements may have used any of our builds. Put on one zero, their energies agreed within 0.13 meV per atom in nine of ten, but about one magnetic run in fifty ended in another state."}, "notes": ["A learned potential took the relaxation's first steps, and DFT finished it. No distortion of lower symmetry was looked for, except any that an order of spins or orbitals brings, so the crystal may be unstable against one.", "The hull is built from a list of measured and predicted phases of these elements, in the same method. Most of those were relaxed by a learned potential and then loosely by DFT, which in a few left the potential's cell as it was.", "In our tests the cohesive energies of 22 transition metals missed by 0.4 eV per atom on average, and a compound carries its elements' errors in proportion.", "The states at the Fermi level are averaged over about 0.1 eV.", "The formation energy is relative to fcc Cu, fcc Ag and α-Ga.", "Our list of phases has no other structure of this formula, so none was compared."], "structure": {"cell": {"a": 2.765, "b": 13.397, "c": 4.102}, "sites": [["Cu", "4i", 0, 0.3279, 0], ["Ag", "2a", 0, 0, 0], ["Ga", "4j", 0, 0.147, 0.5]], "relaxed_in": "r²SCAN", "before_relaxation": {"source": "a calculated one from the Alexandria database", "space_group": "Cmmm", "cell": {"a": 2.857, "b": 13.42, "c": 4.144}, "sites": [["Cu", "4i", 0, 0.3276, 0], ["Ag", "2a", 0, 0, 0], ["Ga", "4j", 0, 0.1471, 0.5]]}}, "values": {"formation_energy_eV_per_atom": 0.003, "energy_above_hull_meV_per_atom": 96, "cohesive_energy_eV_per_atom": 3.26, "band_gap_eV": 0.0, "states_at_fermi_level_per_eV_per_atom": 0.25, "unenhanced_sommerfeld_coefficient_mJ_per_K2_per_mol_of_atoms": 0.59, "density_g_per_cm3": 8.18, "volume_Å3_per_atom": 15.2, "magnetic_order": "none", "dimensions_of_bonding": 3, "is_polar": false, "nearest_neighbours_Å": {"Cu–Ga": 2.5, "Cu–Ag": 2.69}, "neighbours": {"Cu": "4 Ga at 2.50 Å, 4 Cu (2 at 2.50 and 2 at 2.77 Å) and 2 Ag at 2.69 Å", "Ag": "4 Cu at 2.69 Å, 2 Ag at 2.77 Å and 4 Ga at 2.84 Å", "Ga": "4 Cu at 2.50 Å, 4 Ga (2 at 2.77 and 2 at 3.09 Å) and 2 Ag at 2.84 Å"}, "lowest_mixture_of_other_formulas": [{"formula": "CuGa", "space_group": "C2/m", "share_of_atoms": 0.8, "formation_energy_eV_per_atom": -0.116, "structure_is_from": "our own calculations"}, {"formula": "Ag", "share_of_atoms": 0.2}], "energy_above_that_mixture_meV_per_atom": 96}, "notes_on_the_results": {"notes": ["No lower state came from starting with parallel spins."]}, "run_times": {"relaxation_and_ground_state": ["The learned potential PET-MAD, first guess at the structure, which DFT may not use (5 atoms): 17 s on 4 vCPUs (AMD EPYC).", "r²SCAN single point, 5 runs (5 atoms): from 7 s (450 k-points, light settings) to 13 s (1,120 k-points) on 4 vCPUs (AMD EPYC), summing to 48 s.", "r²SCAN relaxation (5 atoms, 480 k-points, 5 steps): 17 s on 4 vCPUs (AMD EPYC).", "r²SCAN relaxation (5 atoms, 1,120 k-points, 5 steps): 10 s on 16 vCPUs (AMD EPYC).", "r²SCAN single point with band energies (5 atoms, 560 k-points, bands at 482 k-points): 19 s on 4 vCPUs (AMD EPYC).", "Together these used 9.4 vCPU-minutes."]}}